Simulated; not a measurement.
{"series": "Core levels after adsorption of SiH3Cl on the metals, nitrides and oxides that meet in selective deposition", "what_changes": "the surface", "about": "These values are gathered from the members' own records, and the series may have further members that aren't given here. A pair of members is compared in the methods that have both. The methods disagree on it if two put it in opposite orders, each by more than any stated margin, and it's otherwise too close to tell if one is within that margin. Signs are counted likewise. A percentage is null where the mean size is within the margin. Agreement between methods doesn't show that they're right.", "quantities": [{"quantity": "Si 2p3/2 binding energy from the Fermi level, in eV", "methods_and_checks": ["Plane-wave PAW DFT in VASP 6.6.1, as the difference of total energies with and without a core hole, corrected on a surface for the hole's periodic images. Each functional takes the same structure, which r²SCAN+rVV10 in our DFT code relaxed, mostly from a learned potential's proposal. Each element's binding energies are tied to one measured line, so the functionals' agreement on their size shows little, and it's their changes between members that test them. The runs have a frozen core, and on our test molecules r²SCAN's 2p shifts of Al, Si, P and S were on average 6 to 7% larger than all-electron PySCF's, by up to 0.6 eV, and some metals' were off by as large a share or more. A small shift whose initial- and final-state parts nearly cancel can be off by a larger one. A member with unlike atoms of an element gives the sort that its note names. Unless the quantity names an element, that atom can be of another element from one member to the next, as the one that binds comes first. Outside metals each face has its own zero, its vacuum level, so a change of binding energy between faces includes that of their potentials, and spectra wouldn't show it as it stands. Members can differ in their site and coverage, and their own records have the known errors."], "members": [{"member": "bare Cu(111)", "note": "2p3/2 of Si in SiH3Cl, bonded to 3 H and Cl, and to 2 Cu of the surface; its sort is unchecked against measurements", "r²SCAN": 100.8, "RPBE": 100.78, "PBEsol": 100.77}, {"member": "Ru(0001), with a quarter layer of O in hcp hollows (2×2)", "note": "2p3/2 of Si in SiH3Cl, bonded to 3 H and Cl; its sort is unchecked against measurements", "r²SCAN": 101.4, "RPBE": 101.31, "PBEsol": 101.19}, {"member": "bare Mo(110)", "note": "2p3/2 of Si in SiH3Cl, bonded to 3 H and Cl, and to 3 Mo of the surface; its sort is unchecked against measurements", "r²SCAN": 100.71, "RPBE": 100.7, "PBEsol": 100.71}, {"member": "bare TiN(100)", "note": "2p3/2 of Si in SiH3Cl, bonded to 3 H and Cl, and to N of the surface; its sort is unchecked against measurements", "r²SCAN": 102.06, "RPBE": 101.93, "PBEsol": 101.85}], "agreement": {"margin": 0.1, "all methods": {"on_each_member's_sign": {"agree": 4, "disagree": 0}, "on_each_pair's_order": {"agree": 5, "disagree": 0, "too_close_to_tell": 1}}, "RPBE against r²SCAN": {"on_each_member's_sign": {"agree": 4, "disagree": 0}, "on_each_pair's_order": {"agree": 5, "disagree": 0, "too_close_to_tell": 1}, "mean_difference": -0.0625, "mean_absolute_difference_as_percent_of_the_mean_size": 0.1, "mean_absolute_difference_in_changes_between_members_as_percent_of_their_mean_size": 9.2}, "PBEsol against r²SCAN": {"on_each_member's_sign": {"agree": 4, "disagree": 0}, "on_each_pair's_order": {"agree": 5, "disagree": 0, "too_close_to_tell": 1}, "mean_difference": -0.113, "mean_absolute_difference_as_percent_of_the_mean_size": 0.1, "mean_absolute_difference_in_changes_between_members_as_percent_of_their_mean_size": 17.4}}}, {"quantity": "shift from free SiH3Cl's Si bonded to 3 H and Cl, in eV", "methods_and_checks": ["Plane-wave PAW DFT in VASP 6.6.1, as the difference of total energies with and without a core hole, corrected on a surface for the hole's periodic images. Each functional takes the same structure, which r²SCAN+rVV10 in our DFT code relaxed, mostly from a learned potential's proposal. Each element's binding energies are tied to one measured line, so the functionals' agreement on their size shows little, and it's their changes between members that test them. The runs have a frozen core, and on our test molecules r²SCAN's 2p shifts of Al, Si, P and S were on average 6 to 7% larger than all-electron PySCF's, by up to 0.6 eV, and some metals' were off by as large a share or more. A small shift whose initial- and final-state parts nearly cancel can be off by a larger one. A member with unlike atoms of an element gives the sort that its note names. Unless the quantity names an element, that atom can be of another element from one member to the next, as the one that binds comes first. Outside metals each face has its own zero, its vacuum level, so a change of binding energy between faces includes that of their potentials, and spectra wouldn't show it as it stands. Members can differ in their site and coverage, and their own records have the known errors."], "members": [{"member": "bare Cu(111)", "note": "2p3/2 of Si in SiH3Cl, bonded to 3 H and Cl, and to 2 Cu of the surface; counted from free SiH3Cl's Si bonded to 3 H and Cl; its sort is unchecked against measurements", "r²SCAN": -2.4, "RPBE": -2.58, "PBEsol": -2.3}, {"member": "Ru(0001), with a quarter layer of O in hcp hollows (2×2)", "note": "2p3/2 of Si in SiH3Cl, bonded to 3 H and Cl; counted from free SiH3Cl's Si bonded to 3 H and Cl; its sort is unchecked against measurements", "r²SCAN": -1.44, "RPBE": -1.64, "PBEsol": -1.5}, {"member": "bare Mo(110)", "note": "2p3/2 of Si in SiH3Cl, bonded to 3 H and Cl, and to 3 Mo of the surface; counted from free SiH3Cl's Si bonded to 3 H and Cl; its sort is unchecked against measurements", "r²SCAN": -2.71, "RPBE": -2.83, "PBEsol": -2.55}, {"member": "bare TiN(100)", "note": "2p3/2 of Si in SiH3Cl, bonded to 3 H and Cl, and to N of the surface; counted from free SiH3Cl's Si bonded to 3 H and Cl; its sort is unchecked against measurements", "r²SCAN": -3.28, "RPBE": -3.41, "PBEsol": -3.24}, {"member": "hydroxylated monoclinic HfO₂(-111), with 2.3 terminal OH and 2.3 bridging OH per nm²", "note": "2p3/2 of Si in SiH3Cl, bonded to 3 H, and to O of the surface; counted from free SiH3Cl's Si bonded to 3 H and Cl; its own record has a doubt; its sort is unchecked against measurements", "r²SCAN": -1.81, "HSE06": -1.74, "PBEsol": -1.87}], "agreement": {"margin": 0.1, "all methods": {"on_each_member's_sign": {"agree": 5, "disagree": 0}, "on_each_pair's_order": {"agree": 10, "disagree": 0}}, "PBEsol against r²SCAN": {"on_each_member's_sign": {"agree": 5, "disagree": 0}, "on_each_pair's_order": {"agree": 10, "disagree": 0}, "mean_difference": 0.036, "mean_absolute_difference_as_percent_of_the_mean_size": 3.6, "mean_absolute_difference_in_changes_between_members_as_percent_of_their_mean_size": 13.1}, "RPBE against r²SCAN": {"on_each_member's_sign": {"agree": 4, "disagree": 0}, "on_each_pair's_order": {"agree": 6, "disagree": 0}, "mean_difference": -0.158, "mean_absolute_difference_as_percent_of_the_mean_size": 6.4, "mean_absolute_difference_in_changes_between_members_as_percent_of_their_mean_size": 5.0}}}, {"quantity": "Cl 2p3/2 binding energy from the Fermi level, in eV", "methods_and_checks": ["Plane-wave PAW DFT in VASP 6.6.1, as the difference of total energies with and without a core hole, corrected on a surface for the hole's periodic images. Each functional takes the same structure, which r²SCAN+rVV10 in our DFT code relaxed, mostly from a learned potential's proposal. Each element's binding energies are tied to one measured line, so the functionals' agreement on their size shows little, and it's their changes between members that test them. The runs have a frozen core, and on our test molecules r²SCAN's 2p shifts of Al, Si, P and S were on average 6 to 7% larger than all-electron PySCF's, by up to 0.6 eV, and some metals' were off by as large a share or more. A small shift whose initial- and final-state parts nearly cancel can be off by a larger one. A member with unlike atoms of an element gives the sort that its note names. Unless the quantity names an element, that atom can be of another element from one member to the next, as the one that binds comes first. Outside metals each face has its own zero, its vacuum level, so a change of binding energy between faces includes that of their potentials, and spectra wouldn't show it as it stands. Members can differ in their site and coverage, and their own records have the known errors."], "members": [{"member": "bare Cu(111)", "note": "2p3/2 of Cl in SiH3Cl, bonded to Si; its sort is unchecked against measurements", "r²SCAN": 199.14, "RPBE": 199.14, "PBEsol": 199.1}, {"member": "Ru(0001), with a quarter layer of O in hcp hollows (2×2)", "note": "2p3/2 of Cl in SiH3Cl, bonded to Si, and to Ru of the surface; its sort is unchecked against measurements", "r²SCAN": 200.01, "RPBE": 199.98, "PBEsol": 199.91}, {"member": "bare Mo(110)", "note": "2p3/2 of Cl in SiH3Cl, bonded to Si; its sort is unchecked against measurements", "r²SCAN": 199.35, "RPBE": 199.36, "PBEsol": 199.31}, {"member": "bare TiN(100)", "note": "2p3/2 of Cl in SiH3Cl, bonded to Si; its own record has a doubt; its sort is unchecked against measurements. With a hole in every cell the work function is under 2 eV, so the species probably draws too many electrons.", "r²SCAN": 199.33, "RPBE": 199.3, "PBEsol": 199.2}], "agreement": {"margin": 0.1, "all methods": {"on_each_member's_sign": {"agree": 4, "disagree": 0}, "on_each_pair's_order": {"agree": 4, "disagree": 0, "too_close_to_tell": 2}}, "RPBE against r²SCAN": {"on_each_member's_sign": {"agree": 4, "disagree": 0}, "on_each_pair's_order": {"agree": 5, "disagree": 0, "too_close_to_tell": 1}, "mean_difference": -0.0125, "mean_absolute_difference_as_percent_of_the_mean_size": 0.0, "mean_absolute_difference_in_changes_between_members_as_percent_of_their_mean_size": 5.7}, "PBEsol against r²SCAN": {"on_each_member's_sign": {"agree": 4, "disagree": 0}, "on_each_pair's_order": {"agree": 4, "disagree": 0, "too_close_to_tell": 2}, "mean_difference": -0.0775, "mean_absolute_difference_as_percent_of_the_mean_size": 0.0, "mean_absolute_difference_in_changes_between_members_as_percent_of_their_mean_size": 12.5}}}, {"quantity": "shift from free SiH3Cl's Cl bonded to Si, in eV", "methods_and_checks": ["Plane-wave PAW DFT in VASP 6.6.1, as the difference of total energies with and without a core hole, corrected on a surface for the hole's periodic images. Each functional takes the same structure, which r²SCAN+rVV10 in our DFT code relaxed, mostly from a learned potential's proposal. Each element's binding energies are tied to one measured line, so the functionals' agreement on their size shows little, and it's their changes between members that test them. The runs have a frozen core, and on our test molecules r²SCAN's 2p shifts of Al, Si, P and S were on average 6 to 7% larger than all-electron PySCF's, by up to 0.6 eV, and some metals' were off by as large a share or more. A small shift whose initial- and final-state parts nearly cancel can be off by a larger one. A member with unlike atoms of an element gives the sort that its note names. Unless the quantity names an element, that atom can be of another element from one member to the next, as the one that binds comes first. Outside metals each face has its own zero, its vacuum level, so a change of binding energy between faces includes that of their potentials, and spectra wouldn't show it as it stands. Members can differ in their site and coverage, and their own records have the known errors."], "members": [{"member": "bare Cu(111)", "note": "2p3/2 of Cl in SiH3Cl, bonded to Si; counted from free SiH3Cl's Cl bonded to Si; its sort is unchecked against measurements", "r²SCAN": -2.27, "RPBE": -2.47, "PBEsol": -2.26}, {"member": "Ru(0001), with a quarter layer of O in hcp hollows (2×2)", "note": "2p3/2 of Cl in SiH3Cl, bonded to Si, and to Ru of the surface; counted from free SiH3Cl's Cl bonded to Si; its sort is unchecked against measurements", "r²SCAN": -1.04, "RPBE": -1.21, "PBEsol": -1.07}, {"member": "bare Mo(110)", "note": "2p3/2 of Cl in SiH3Cl, bonded to Si; counted from free SiH3Cl's Cl bonded to Si; its sort is unchecked against measurements", "r²SCAN": -2.28, "RPBE": -2.41, "PBEsol": -2.22}, {"member": "bare TiN(100)", "note": "2p3/2 of Cl in SiH3Cl, bonded to Si; counted from free SiH3Cl's Cl bonded to Si; its own record has a doubt; its sort is unchecked against measurements. With a hole in every cell the work function is under 2 eV, so the species probably draws too many electrons.", "r²SCAN": -4.23, "RPBE": -4.29, "PBEsol": -4.17}, {"member": "hydroxylated monoclinic HfO₂(-111), with 2.3 terminal OH and 2.3 bridging OH per nm²", "note": "2p3/2 of Cl in SiH3Cl, bonded to Hf of the surface; counted from free SiH3Cl's Cl bonded to Si; its own record has a doubt; its sort is unchecked against measurements", "r²SCAN": -2.87, "HSE06": -2.85, "PBEsol": -2.85}], "agreement": {"margin": 0.1, "all methods": {"on_each_member's_sign": {"agree": 5, "disagree": 0}, "on_each_pair's_order": {"agree": 9, "disagree": 0, "too_close_to_tell": 1}}, "PBEsol against r²SCAN": {"on_each_member's_sign": {"agree": 5, "disagree": 0}, "on_each_pair's_order": {"agree": 9, "disagree": 0, "too_close_to_tell": 1}, "mean_difference": 0.024, "mean_absolute_difference_as_percent_of_the_mean_size": 1.4, "mean_absolute_difference_in_changes_between_members_as_percent_of_their_mean_size": 3.3}, "RPBE against r²SCAN": {"on_each_member's_sign": {"agree": 4, "disagree": 0}, "on_each_pair's_order": {"agree": 5, "disagree": 0, "too_close_to_tell": 1}, "mean_difference": -0.14, "mean_absolute_difference_as_percent_of_the_mean_size": 5.7, "mean_absolute_difference_in_changes_between_members_as_percent_of_their_mean_size": 4.8}}}, {"quantity": "shift from the substrate's own line, of a surface atom that the species has changed, in eV", "methods_and_checks": ["Plane-wave PAW DFT in VASP 6.6.1, as the difference of total energies with and without a core hole, corrected on a surface for the hole's periodic images. Each functional takes the same structure, which r²SCAN+rVV10 in our DFT code relaxed, mostly from a learned potential's proposal. Each element's binding energies are tied to one measured line, so the functionals' agreement on their size shows little, and it's their changes between members that test them. The runs have a frozen core, and on our test molecules r²SCAN's 2p shifts of Al, Si, P and S were on average 6 to 7% larger than all-electron PySCF's, by up to 0.6 eV, and some metals' were off by as large a share or more. A small shift whose initial- and final-state parts nearly cancel can be off by a larger one. A member with unlike atoms of an element gives the sort that its note names. Unless the quantity names an element, that atom can be of another element from one member to the next, as the one that binds comes first. Outside metals each face has its own zero, its vacuum level, so a change of binding energy between faces includes that of their potentials, and spectra wouldn't show it as it stands. Members can differ in their site and coverage, and their own records have the known errors."], "members": [{"member": "bare Cu(111)", "note": "2p3/2 of surface Cu bonded to H and 9 Cu, and to Si of the species; its sort is unchecked against measurements", "r²SCAN": 0.62, "RPBE": 0.61, "PBEsol": 0.62}, {"member": "Ru(0001), with a quarter layer of O in hcp hollows (2×2)", "note": "3d5/2 of surface Ru bonded to 9 Ru, and to Cl of the species; its sort is unchecked against measurements", "r²SCAN": -0.4, "RPBE": -0.37, "PBEsol": -0.34}, {"member": "bare Mo(110)", "note": "3d5/2 of surface Mo bonded to H and 10 Mo, and to Si of the species; its sort is unchecked against measurements", "r²SCAN": -0.25, "RPBE": -0.25, "PBEsol": -0.26}, {"member": "bare TiN(100)", "note": "1s of surface N bonded to 5 Ti, and to Si of the species; its sort is unchecked against measurements", "r²SCAN": 0.03, "RPBE": 0.02, "PBEsol": 0.0}, {"member": "hydroxylated monoclinic HfO₂(-111), with 2.3 terminal OH and 2.3 bridging OH per nm²", "note": "4f7/2 of surface Hf bonded to 6 O, and to Cl of the species; its own record has a doubt; its sort is unchecked against measurements", "r²SCAN": 0.21, "HSE06": 0.22, "PBEsol": 0.2}], "agreement": {"margin": 0.1, "all methods": {"on_each_member's_sign": {"agree": 4, "disagree": 0, "too_close_to_tell": 1}, "on_each_pair's_order": {"agree": 9, "disagree": 0, "too_close_to_tell": 1}}, "PBEsol against r²SCAN": {"on_each_member's_sign": {"agree": 4, "disagree": 0, "too_close_to_tell": 1}, "on_each_pair's_order": {"agree": 9, "disagree": 0, "too_close_to_tell": 1}, "mean_difference": 0.002, "mean_absolute_difference_as_percent_of_the_mean_size": 7.3, "mean_absolute_difference_in_changes_between_members_as_percent_of_their_mean_size": 7.6}, "RPBE against r²SCAN": {"on_each_member's_sign": {"agree": 3, "disagree": 0, "too_close_to_tell": 1}, "on_each_pair's_order": {"agree": 6, "disagree": 0}, "mean_difference": 0.0025, "mean_absolute_difference_as_percent_of_the_mean_size": 3.8, "mean_absolute_difference_in_changes_between_members_as_percent_of_their_mean_size": 3.9}}}]}